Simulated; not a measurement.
{"formula": "Sr2CuAu3Zn4", "space_group": "P-4m2", "property": "Mössbauer parameters", "of": {"nucleus": "197Au"}, "method": {"name": "r²SCAN", "program": "dft", "known_error": "Those of linear gold(I) were 11 to 38% too small, and those of square-planar gold(III) up to 1.9 mm/s off, most of all where the measured one is near zero."}, "notes": ["Spin–orbit coupling is left out, which can move the gradients at and beside Au. In our tests it moved some heavy elements' by next to nothing, and Bi's in Bi₂Se₃ by over half.", "The line was fitted to shifts from −1.47 to +2.45 mm/s, so one outside that range may be further off."], "structure": {"cell": {"a": 4.512, "c": 10.148}, "sites": [["Sr", "2g", 0, 0.5, 0.243], ["Cu", "1a", 0, 0, 0], ["Au", "1b", 0.5, 0.5, 0], ["Au", "2g", 0, 0.5, 0.632], ["Zn", "1c", 0.5, 0.5, 0.5], ["Zn", "1d", 0, 0, 0.5], ["Zn", "2g", 0, 0.5, 0.8853]], "relaxed_in": "r²SCAN", "starting_structure": "a calculated one from the Alexandria database"}, "values": {"sites": {"Au1": {"isomer_shift_mm_per_s": null, "quadrupole_splitting_mm_per_s": 2.36, "Vzz_1e21_V_per_m2": 22.2, "asymmetry": 0, "Vzz_axis": "along c"}, "Au2": {"isomer_shift_mm_per_s": null, "quadrupole_splitting_mm_per_s": -0.86, "Vzz_1e21_V_per_m2": -8.07, "asymmetry": 0.02, "Vzz_axis": "along c (towards a neighbouring Zn)"}}}, "ground_state": {"method": "r²SCAN", "program": "dft", "energy_above_hull_meV_per_atom": 35, "magnetic_order": "none"}, "notes_on_the_results": {"notes": ["The parameters are for atoms at rest. Velocities are for the γ ray of 77.3 keV. The splitting has the sign of eQVzz, for the ground level's tabulated quadrupole moment Q of +547 mb (Stone, IAEA, INDC(NDS)-0833, 2021). A site's number counts its element's sites in the structure's order.", "At Au1 the isomer shift comes out as +4.93 mm/s.", "At Au2 the isomer shift comes out as +5.29 mm/s.", "By Löwdin's projections in the DFT code, Au1's d orbitals hold 9.75 electrons, and dxy + dx²−y² − (dxz + dyz)/2 − dz² is 0.00, with z along the axis of Vzz; Au2's d orbitals hold 9.75 electrons, and dxy + dx²−y² − (dxz + dyz)/2 − dz² is −0.01, with z along the axis of Vzz. These counts move charge from anions to cations, so they compare only between sites with like neighbours, and to about 0.03 electron. A positive imbalance makes Vzz more positive, but uneven p orbitals, which aren't counted, often outweigh it.", "The isomer shift is against a source in Pt, from the density at the nucleus by a straight line that is fitted to the measured shifts of 12 sites. It misses those by nearly a fifth of their range, so the shift isn't given as a value."]}, "run_times": {"this_property": ["r²SCAN single point with electric field gradients (10 atoms, 1,960 k-points): 98 s on 4 vCPUs (Intel Xeon).", "r²SCAN single point with electric field gradients on a coarser k-mesh as a check (10 atoms, 968 k-points): 2.2 min on 4 vCPUs (Intel Xeon).", "r²SCAN single point (10 atoms, 432 k-points): 53 s on 4 vCPUs (AMD EPYC).", "Together these used 19 vCPU-minutes."]}}